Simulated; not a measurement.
{"formula": "Ca2Pd5Al2Sn", "space_group": "P4/mbm", "property": "electric field gradients and quadrupole couplings", "method": {"name": "r²SCAN", "program": "our DFT code", "known_error": "In our tests on 74 crystals, 83 quadrupole couplings of various elements lay typically 10% from the measured ones, and within 25% four times in five, though small ones can be far off."}, "notes": ["The gradients are for atoms at rest. Vzz is the tensor's principal value of largest size. A coupling is the size of eQVzz/h, for the isotope's tabulated quadrupole moment Q (Stone, IAEA, INDC(NDS)-0833, 2021). A site's number counts its element's sites in the structure's order.", "Spin–orbit coupling is left out, which can move the gradients at and beside Sn. In our tests it moved some heavy elements' by next to nothing, and Bi's in Bi₂Se₃ by over half."], "caution": "Some of these results are doubtful; see the notes after them.", "values": {"sites": {"Ca": {"Vzz_1e21_V_per_m2": -2.22, "asymmetry": 0.46, "isotope": "43Ca", "quadrupole_coupling_size_MHz": 2.19, "highest_NQR_line_MHz": 0.458}, "Pd1": {"Vzz_1e21_V_per_m2": -0.99, "asymmetry": 0.47, "isotope": "105Pd", "quadrupole_coupling_size_MHz": 15.9, "highest_NQR_line_MHz": 4.57}, "Pd2": {"Vzz_1e21_V_per_m2": -3.37, "asymmetry": 0.25, "isotope": "105Pd", "quadrupole_coupling_size_MHz": 53.8, "highest_NQR_line_MHz": 15.9}, "Al": {"Vzz_1e21_V_per_m2": -1.24, "asymmetry": 0.21, "Vzz_axis": "along c", "isotope": "27Al", "quadrupole_coupling_size_MHz": 4.39, "highest_NQR_line_MHz": 1.31}, "Sn": {"Vzz_1e21_V_per_m2": 7.7, "asymmetry": 0.0}}}, "structure": {"cell": {"a": 10.191, "c": 3.521}, "sites": [["Ca", "4g", 0.178, 0.678, 0], ["Pd", "2c", 0, 0.5, 0.5], ["Pd", "8j", 0.0617, 0.2115, 0.5], ["Al", "4g", 0.3801, 0.8801, 0], ["Sn", "2a", 0, 0, 0]], "relaxed_in": "r²SCAN", "starting_structure": "a calculated one from the Alexandria database"}, "ground_state": {"method": "r²SCAN", "program": "our DFT code", "energy_above_hull_meV_per_atom": 103, "magnetic_order": "none"}, "notes_on_the_results": {"notes": ["At Al, a coarser mesh of k-points changes the gradient by 5%.", "By Löwdin's projections, Al's p orbital along the axis of Vzz holds 0.78 electrons, and the two across it 0.78 each on average. These counts move charge from anions to cations, so they compare only between sites with like neighbours, and to about 0.03 electron. In our tests an imbalance of under 0.2 electron followed the gradient poorly.", "The gradient at Pd1 and Pd2 is what is left of large parts that cancel. In our repeats of gradients over 0.3 × 10²¹ V/m² that passed our other checks, our DFT code's and VASP's sizes differed by over a quarter at 3 of 36 sites of Pd and 12 of 55 of Pt.", "At Ca, Pd1, Pd2 and Sn, a coarser mesh of k-points may change the gradient by up to a quarter, or by 0.04 × 10²¹ V/m² where it is small."]}, "run_times": {"this_property": ["Our DFT code, r²SCAN single point with electric field gradients, 2 runs (20 atoms): 17 s (252 k-points) and 43 s (550 k-points) on 16 vCPUs (Intel Xeon).", "Our DFT code, r²SCAN single point (20 atoms, 252 k-points): 30 s on 16 vCPUs (Intel Xeon).", "Together these used 24 vCPU-minutes."]}}